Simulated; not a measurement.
{"material": "amorphous SiO₂/largely crystalline HfO₂ with an oxide layer of 75% Sr and 25% Sc", "family": "dipole layers between amorphous silica and largely crystalline hafnia", "design": {"dopant": "Sc", "codopant": "Sr", "share": 75}, "added_cations_1e14_per_cm2": {"Sc": 1.81, "Sr": 5.44}, "method": "Learned potentials made this structure. NEP89 quenched the two films, and PET-MAD relaxed them, and then, with every mass set to 25 u, melted the middle of the stack at 5000 K, held it at 3200 K for 4.5 ps, cooled it to 1400 K in 9 ps and then to 100 K, and relaxed it. r²SCAN at 500 eV (PAW, Γ point, dipole correction) then relaxed it for up to 12 steps, towards 0.12 eV/Å. Atoms tagged 0 stayed where the potentials put them, and those tagged 2 moved as one body. The undoped stacks' and crystalline oxides' values were calculated beforehand in the DFT code, with the same PAW files. A threshold shift is the vacuum step of a blank, which is the same stack with a layer of HfO₂, less this stack's.", "check_against_measurements": "This method missed its check: for six elements, differences between mean shifts were 0.32 V off, where 0.25 was allowed and predicting no change gives 0.44. That supports a large change's direction, and not its size. The other quantities are unchecked. Measured with Sc alone, in other stacks: −0.05 V for a whole film of its oxide, with fixed charge taken out (Adachi et al., ECS Transactions 11(4), 157, 2007). Measured with Sr alone, in other stacks: the most negative of five caps of unknown dose (Kirsch et al., Applied Physics Letters, 2008), whose shifts were 0.25 to 0.6 V in size (Sivasubramani et al., VLSI Symposium 2007).", "limits": "There is no silicon channel, gate metal or fixed charge, and the layer was put at the interface by hand. The potentials have no explicit long-range electrostatics. PET-MAD's energies favour large dipoles more than r²SCAN's do, so it probably exaggerates differences between layers. The slab's free faces can set its gap. The melt's height is fixed by an assumed volume for each oxide, which the added thickness mostly repeats.", "note": "This is one small glass. Its step scatters from glass to glass by 0.6 to 1.2 V, depending on the layer, so only the mean of many is a prediction. A state's shares are as the DFT code divides it among the atoms, and another division would give other shares.", "zero_of_the_shifts": "The blank only adds HfO₂ to HfO₂, which should shift nothing, yet its vacuum step lies 0.26 ± 0.05 V from that of the stack with no layer, for an unknown cause. So the zero of these shifts is unsure by about that much, and those from the blank were mostly more negative than the measured ones.", "threshold_shift_of_all_cells_V": {"mean": -0.955, "standard_error": 0.077, "cells": 127, "mean_from_the_stack_with_no_layer": -0.691}, "r2SCAN": {"vacuum_step_hafnia_less_silica_eV": -2.606, "slab_gap_eV": 3.363, "highest_filled_state_shares": {"O": 0.94, "Si": 0.03, "Hf": 0.0, "Sr": 0.03, "Sc": 0.0}, "lowest_empty_state_shares": {"O": 0.4, "Si": 0.0, "Hf": 0.6, "Sr": 0.0, "Sc": 0.0}, "threshold_shift_V": 0.7, "largest_force_left_eV_per_angstrom": 0.047, "dopants": {"Sc": {"effective_coordination_number": 3.96, "oxygen_bond_angstrom": 2.009, "share_of_its_oxygens_on_Si": 0.88, "share_of_its_oxygens_on_Hf": 0.12}, "Sr": {"effective_coordination_number": 5.05, "oxygen_bond_angstrom": 2.519, "share_of_its_oxygens_on_Si": 0.61, "share_of_its_oxygens_on_Hf": 0.48}}, "Si_O_Si_bridges": 39, "oxygens_on_one_Si": 18, "O_O_bonds": 0}, "structure_from_the_learned_potentials": {"cell_angstrom": [10.5, 10.5, 29.0], "elements": "O O O O O Si O Si O O O O Si O Si O Si O Si O O O O Si O Si Si Si O Si O O O Si O Si Si O Si Si O O Si O O Si O Si O O O O O O O Si Si O O O O Si O O O O O O Si O O Si O Hf O O O O Hf Hf O O Hf O O Hf O O Hf O Hf O O O O O Hf O Hf O O O O O O O Hf O O O Hf Hf Hf O O Hf O Hf Hf O O O Hf Hf Hf O O O O O O Hf Hf Hf O O Hf O O O O O O Hf O Sr O O Sc O O O Sc Sr Sr O Sr Sr Sr O O", "tags": "00010111010101100110000000010110111000000010110111001100010111111011110112222121121122112121222212112222122121122112121222111122211211121111121211111111111111111", "positions_angstrom": [[1.98, 3.914, 7.92], [7.871, 2.614, 8.038], [5.545, 5.747, 6.542], [3.544, 5.84, 9.959], [4.013, 0.08, 5.962], [1.719, 10.415, 12.196], [2.83, 3.66, 10.523], [8.084, 6.362, 12.967], [9.98, 6.447, 5.16], [2.054, 9.405, 15.541], [4.756, 4.007, 8.31], [5.715, 0.167, 10.604], [0.583, 4.335, 8.65], [8.678, 10.034, 12.16], [5.611, 7.763, 12.084], [0.914, 9.46, 8.899], [7.845, 2.907, 6.423], [9.287, 2.543, 13.341], [2.194, 10.296, 9.441], [8.814, 4.104, 5.902], [8.344, 1.584, 5.587], [6.611, 7.559, 8.219], [1.002, 4.284, 5.506], [5.262, 9.753, 6.578], [1.362, 9.98, 6.386], [8.335, 0.04, 6.11], [10.143, 5.045, 6.0], [1.329, 3.28, 17.014], [5.351, 8.254, 5.954], [6.246, 5.317, 14.992], [0.591, 9.115, 12.142], [2.798, 0.661, 8.213], [8.477, 2.768, 10.78], [9.512, 8.694, 11.782], [1.216, 1.027, 13.236], [9.176, 7.733, 5.798], [5.084, 4.227, 6.74], [10.095, 8.07, 7.095], [2.203, 3.553, 6.332], [0.196, 9.522, 7.451], [6.27, 3.27, 6.172], [4.989, 9.603, 8.165], [5.264, 3.561, 12.594], [9.394, 0.018, 7.365], [4.07, 2.663, 13.107], [4.206, 4.311, 9.825], [2.123, 1.965, 6.027], [2.236, 5.226, 10.779], [5.348, 1.336, 16.372], [5.495, 4.782, 13.674], [6.756, 10.362, 6.449], [8.835, 9.25, 5.181], [1.903, 5.584, 12.283], [5.55, 8.114, 10.481], [10.26, 2.956, 8.822], [2.582, 0.539, 6.614], [6.294, 7.138, 6.672], [3.348, 9.334, 10.016], [7.734, 7.048, 5.991], [5.408, 6.205, 16.078], [8.233, 4.923, 9.362], [8.295, 3.247, 12.331], [9.073, 7.997, 10.415], [4.449, 7.126, 12.899], [1.692, 0.629, 10.73], [10.331, 5.324, 7.603], [6.741, 2.737, 12.682], [0.826, 5.229, 9.967], [8.656, 3.361, 9.257], [5.311, 4.078, 11.018], [3.7, 4.014, 5.924], [4.96, 9.501, 9.781], [2.715, 2.888, 17.816], [1.837, 7.229, 22.312], [5.334, 0.546, 23.84], [0.086, 0.859, 22.014], [5.333, 3.353, 23.778], [1.66, 4.73, 19.917], [8.837, 1.978, 22.307], [5.489, 0.964, 18.356], [8.537, 4.866, 12.569], [1.834, 0.546, 23.835], [3.304, 3.429, 19.648], [8.778, 1.265, 16.295], [5.338, 8.606, 23.786], [5.338, 7.23, 22.316], [3.832, 5.232, 18.731], [0.071, 2.583, 17.934], [3.587, 9.894, 23.411], [1.793, 7.34, 20.257], [0.088, 9.896, 23.41], [7.407, 6.434, 14.475], [3.586, 0.86, 22.02], [8.837, 5.793, 23.837], [5.332, 5.792, 23.84], [7.09, 8.638, 21.835], [1.919, 9.428, 17.423], [0.086, 6.112, 22.018], [9.019, 0.967, 18.267], [5.328, 7.507, 20.048], [1.835, 5.792, 23.833], [3.586, 6.113, 22.017], [1.833, 3.353, 23.772], [7.086, 6.114, 22.024], [1.028, 4.91, 17.276], [3.58, 3.382, 21.822], [0.084, 4.642, 23.402], [3.394, 7.778, 18.064], [0.086, 8.633, 21.832], [8.904, 2.155, 20.107], [0.116, 3.456, 19.785], [3.582, 4.643, 23.404], [5.335, 1.978, 22.311], [8.926, 10.035, 19.819], [6.618, 5.13, 18.663], [7.088, 9.896, 23.416], [5.219, 2.49, 19.85], [1.835, 1.978, 22.304], [7.204, 8.876, 19.626], [1.84, 8.604, 23.781], [8.835, 3.354, 23.776], [0.081, 3.384, 21.819], [2.004, 6.227, 18.598], [5.333, 6.494, 18.145], [0.07, 8.826, 19.728], [0.091, 10.217, 17.858], [7.084, 3.387, 21.825], [7.086, 0.863, 22.026], [8.838, 8.605, 23.789], [0.636, 7.712, 17.984], [1.884, 9.762, 19.679], [7.084, 4.643, 23.409], [7.306, 3.593, 19.657], [3.752, 9.019, 19.78], [8.852, 7.529, 20.047], [8.841, 0.547, 23.837], [7.085, 2.052, 15.704], [1.803, 2.202, 20.251], [9.038, 4.652, 19.55], [6.915, 7.797, 17.882], [7.22, 2.38, 18.068], [3.595, 8.636, 21.83], [7.036, 0.58, 14.35], [8.838, 7.232, 22.317], [6.942, 6.713, 11.857], [6.265, 8.873, 15.35], [6.208, 9.003, 12.958], [3.757, 10.35, 18.019], [7.625, 6.823, 9.701], [7.051, 4.077, 15.644], [5.463, 10.107, 19.966], [1.416, 2.782, 15.512], [6.814, 0.278, 12.275], [8.865, 6.218, 17.82], [9.755, 0.396, 14.304], [9.24, 7.507, 12.98], [2.321, 7.656, 13.519], [1.234, 3.369, 13.134], [3.262, 1.037, 14.7], [3.062, 9.821, 12.802], [7.164, 10.353, 18.079]]}, "structure_after_r2SCAN": {"cell_angstrom": [10.5, 10.5, 29.0], "elements": "O O O O O Si O Si O O O O Si O Si O Si O Si O O O O Si O Si Si Si O Si O O O Si O Si Si O Si Si O O Si O O Si O Si O O O O O O O Si Si O O O O Si O O O O O O Si O O Si O Hf O O O O Hf Hf O O Hf O O Hf O O Hf O Hf O O O O O Hf O Hf O O O O O O O Hf O O O Hf Hf Hf O O Hf O Hf Hf O O O Hf Hf Hf O O O O O O Hf Hf Hf O O Hf O O O O O O Hf O Sr O O Sc O O O Sc Sr Sr O Sr Sr Sr O O", "tags": "00010111010101100110000000010110111000000010110111001100010111111011110112222121121122112121222212112222122121122112121222111122211211121111121211111111111111111", "positions_angstrom": [[1.98, 3.914, 7.92], [7.871, 2.614, 8.038], [5.545, 5.747, 6.542], [3.624, 5.646, 10.144], [4.013, 0.08, 5.962], [1.836, 10.013, 12.127], [2.806, 3.445, 10.444], [8.124, 6.059, 12.858], [9.98, 6.447, 5.16], [1.975, 8.888, 15.365], [4.756, 4.007, 8.31], [5.786, -0.079, 10.592], [0.583, 4.335, 8.65], [8.937, 9.81, 12.071], [5.75, 7.534, 12.038], [0.914, 9.46, 8.899], [7.845, 2.907, 6.423], [9.364, 2.18, 13.199], [2.24, 10.228, 9.41], [8.814, 4.104, 5.902], [8.344, 1.584, 5.587], [6.611, 7.559, 8.219], [1.002, 4.284, 5.506], [5.262, 9.753, 6.578], [1.362, 9.98, 6.386], [8.335, 0.04, 6.11], [10.143, 5.045, 6.0], [1.179, 2.582, 16.82], [5.351, 8.254, 5.954], [6.241, 4.905, 14.808], [0.765, 8.689, 11.961], [2.798, 0.661, 8.213], [8.487, 2.553, 10.706], [9.639, 8.407, 11.687], [1.29, 0.523, 13.232], [9.176, 7.733, 5.798], [5.084, 4.227, 6.74], [10.095, 8.07, 7.095], [2.203, 3.553, 6.332], [0.196, 9.522, 7.451], [6.27, 3.27, 6.172], [4.989, 9.603, 8.165], [5.297, 3.148, 12.488], [9.394, 0.018, 7.365], [4.118, 2.249, 13.036], [4.216, 4.116, 9.829], [2.123, 1.965, 6.027], [2.261, 5.002, 10.82], [5.275, 0.713, 16.199], [5.484, 4.444, 13.475], [6.756, 10.362, 6.449], [8.835, 9.25, 5.181], [1.973, 5.196, 12.36], [5.449, 7.872, 10.476], [10.26, 2.956, 8.822], [2.582, 0.539, 6.614], [6.294, 7.138, 6.672], [3.348, 9.182, 9.924], [7.734, 7.048, 5.991], [5.316, 5.678, 15.894], [8.27, 4.83, 9.418], [8.352, 2.959, 12.276], [9.129, 7.786, 10.315], [4.77, 7.067, 13.191], [1.807, 0.468, 10.784], [10.331, 5.324, 7.603], [6.806, 2.418, 12.606], [0.876, 5.176, 9.995], [8.673, 3.28, 9.26], [5.327, 3.665, 10.926], [3.7, 4.014, 5.924], [4.973, 9.313, 9.757], [2.593, 2.19, 17.574], [1.705, 6.474, 22.076], [5.203, -0.209, 23.603], [-0.045, 0.104, 21.777], [5.202, 2.598, 23.541], [1.569, 4.018, 19.752], [8.706, 1.224, 22.071], [5.391, 0.257, 18.163], [8.607, 4.561, 12.534], [1.703, -0.209, 23.598], [3.183, 2.716, 19.414], [8.646, 0.728, 16.172], [5.206, 7.851, 23.55], [5.206, 6.475, 22.08], [3.689, 4.521, 18.482], [-0.013, 1.818, 17.75], [3.456, 9.139, 23.175], [1.628, 6.611, 20.033], [-0.044, 9.141, 23.173], [7.411, 6.056, 14.366], [3.454, 0.105, 21.783], [8.705, 5.038, 23.601], [5.2, 5.037, 23.603], [6.959, 7.883, 21.598], [1.805, 8.747, 17.231], [-0.046, 5.357, 21.781], [8.907, 0.26, 18.09], [5.173, 6.787, 19.846], [1.703, 5.037, 23.596], [3.454, 5.358, 21.781], [1.701, 2.598, 23.536], [6.954, 5.359, 21.788], [0.81, 4.175, 17.186], [3.448, 2.627, 21.586], [-0.048, 3.887, 23.166], [3.26, 7.083, 17.855], [-0.046, 7.878, 21.595], [8.79, 1.447, 19.893], [0.006, 2.775, 19.552], [3.451, 3.888, 23.167], [5.203, 1.223, 22.074], [8.806, 9.309, 19.641], [6.432, 4.422, 18.486], [6.956, 9.141, 23.179], [5.082, 1.758, 19.658], [1.703, 1.223, 22.067], [7.095, 8.163, 19.419], [1.708, 7.849, 23.545], [8.703, 2.599, 23.54], [-0.05, 2.629, 21.582], [1.876, 5.514, 18.398], [5.196, 5.819, 17.938], [-0.063, 8.089, 19.491], [-0.058, 9.49, 17.658], [6.953, 2.632, 21.588], [6.955, 0.108, 21.79], [8.706, 7.85, 23.553], [0.523, 6.998, 17.739], [1.758, 9.035, 19.469], [6.953, 3.888, 23.172], [7.179, 2.91, 19.453], [3.643, 8.322, 19.563], [8.736, 6.79, 19.831], [8.709, -0.208, 23.6], [6.985, 1.587, 15.598], [1.68, 1.486, 20.012], [8.906, 3.931, 19.267], [6.81, 7.089, 17.725], [7.067, 1.713, 17.885], [3.463, 7.881, 21.593], [7.01, 0.258, 14.172], [8.706, 6.477, 22.081], [6.969, 6.379, 11.733], [6.088, 8.412, 15.026], [6.594, 8.711, 12.733], [3.655, 9.66, 17.823], [7.648, 6.696, 9.63], [7.024, 3.645, 15.474], [5.354, 9.392, 19.769], [1.253, 2.192, 15.296], [7.044, 0.042, 12.127], [8.715, 5.496, 17.514], [9.823, 0.051, 14.27], [9.275, 7.21, 12.865], [2.449, 7.288, 13.449], [1.33, 2.818, 12.801], [3.252, 0.619, 14.661], [3.201, 9.439, 12.709], [7.065, 9.662, 17.884]]}, "run_times": ["melt and quench of 2 cells with the learned potential PET-MAD, 64 runs (161 atoms): 1,983 to 5,101 s each on 4 vCPUs (AMD EPYC, Intel Xeon).", "r²SCAN relaxation, 127 runs (161 atoms): 94 to 748 s each on 16 vCPUs (AMD EPYC, Intel Xeon).", "HSE06 single point, 4 runs (161 atoms): 388 to 964 s each on 16 vCPUs (AMD EPYC, Intel Xeon)."]}